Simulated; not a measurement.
{"film": "amorphous In–Ga oxide (In:Ga = 1:2)", "defect": "two H in an oxygen vacancy", "series": "Pairs of H in oxygen vacancies in amorphous In–Ga oxide (In:Ga = 1:2), from site to site", "method": "Plane-wave PAW DFT in our DFT code, at the one k-point (¼, ¼, ¼) and at the film's own fixed lattice. r²SCAN found the structures, with the middle of a smooth cutoff at 330 eV in the searches and then at 540 eV. HSE06, DD-PBE0 and HISS are single points at those structures, at 510 eV. DD-PBE0 has 1/ε∞ = 0.284 of exact exchange, by the film's calculated ε∞, and HISS is a double range-separated hybrid. An even number of electrons was relaxed without spin, and then tested for a lower magnetic state in r²SCAN, but in the hybrids only at saddles with a narrow gap. \"HSE06, relaxed\" is no single point, but has each structure converged again in HSE06. At each charge DFT relaxed starting structures about the site, and for a full shell that stayed there a learned potential proposed more. The lowest form at the site was taken, which needn't be the lowest in the cell. Where hops were searched, it then settled, step by step, into any lower minimum that it reaches with its electrons kept, either over less than 0.2 eV or, if that minimum is no hop away, by a way no higher than its lowest hop. Values are for the settled form unless they say otherwise. At charge 0 only forms with both H on metals were searched, and others may lie lower. At +2, which was searched less widely, the pair is H₂, or one H on metal with a hydroxyl near it. A formation energy has the Fermi level at the conduction edge, counts O from ½O₂ and H from ½H₂ at rest, and has Kumagai and Oba's correction for a charge's images. A level (q/q′) is the Fermi level at which those charges tie. Levels are counted from the same method's conduction edge in the perfect cell, with its atoms at rest, so a negative one is in the gap and a positive one in the band. That edge is at Γ, from a 2×2×2 mesh. Electrons that spread over more than a quarter of the atoms are the band's, and give no value. Atoms' shares and charges, lengths and harmonic wavenumbers are r²SCAN's. A free energy adds the ideal gas and three modes for each atom that comes or goes, and no other change in the film's vibrations or edges. To see whether the glass itself had relaxed, each full shell's form was undone, with any missing O put back in the best of up to 25 holes. A form one hop away wasn't, and may include such a gain. It's the end of one of the lowest few hops, and others may end lower. In, Ga and Zn count as bonded to O within 2.65, 2.35 and 2.5 Å, and to H within 2.45, 2.2 and 2.25. A bond to O is broken or made if it passes that by 0.15 Å on both sides. Coordinates are in Å from the O, the vacant site, the H or the middle of two H.", "film's_making": "The film is modelled by 8 cubic, periodic and stoichiometric cells of 180 atoms, with no surface and no hydrogen of their own. A learned potential cooled each from a melt, at 10 K/ps from 1,900 to 700 K, at no pressure. r²SCAN relaxed the cells to zero pressure, though a cube keeps a shear stress of about 1 GPa, and aged them: it put a vacancy (neutral, and +2) or a proton at each O, or a hydride beside each metal atom, relaxed, undid that and relaxed again, and kept any form that was over 0.04 eV lower with no O–O or metal–metal bond. A wider search can still find lower ones. A sputtered or ALD film isn't made so, and its structure may differ.", "known_errors": "At 34 sites r²SCAN's search was repeated with twice the effort and another seed. Of their 60 forms, 49 kept their energy within 0.05 eV. Seven came out lower, by up to 0.4 eV (about 30% of r²SCAN's gap), and four higher, by up to 0.75. Forms in five compositions were relaxed again in cells eight times as large, in r²SCAN at the lower cutoff and with no new search. Some bare vacancies then gave their electrons to the band, and fell by 0.4 to 1.5 eV (30% of r²SCAN's gap or more), so the small cell can hold forms that a film wouldn't. They were all three neutral ones whose filled level lay within 0.3 eV of the conduction edge, three of 13 from there to 0.7, and seven of nine at +1 within 0.6, but none of 13 deeper forms. With electrons kept at the defect, 39 levels moved by 0.05 eV (root mean square; 4% of that gap), and 81 formation energies by 0.06, but 20 others, in which more than five atoms move over 0.5 Å, by 0.18 (15%). At the same structures, 16 r²SCAN levels differed in VASP by 0.04 eV, and 40 formation energies by 0.07 (root mean squares; 3 and 5% of the gap). From each method's conduction edge, 29 levels lay on average 0.57 eV higher in r²SCAN than in the RPA with G₀W₀'s edge, and 0.40 higher in HSE06 (19 and 14% of G₀W₀'s gap). DD-PBE0's and HISS's differed from the RPA's by 2 and 5% of it (root mean squares), though their gaps are 17% wider.", "lab_check": "We found no measured thermodynamic level or formation energy of this defect in an amorphous film, so those and their trends with composition are unchecked. HSE06's gap of amorphous InGaZnO₄ is 21% under measured ones, and DD-PBE0's and HISS's are 8 to 9% over.", "cell": {"atoms": "In24 Ga48 O108", "side_Å": 13.07, "film's_density_g/cm³": 5.82}, "site": "cell 6, site 92 (Ga2), an O that was chosen at random, apart from its cell's others", "that_O_in_the_perfect_film": {"its_metals_(and_how_many_O_each_has)": "Ga at 1.79 Å (4 O), Ga at 1.83 Å (4 O)", "Bader_charge_e": -1.3, "electron's_potential_energy_over_the_mean_at_O_eV": 0.37}, "cell's_gap_eV": {"r²SCAN": 1.98, "HSE06": 3.03, "DD-PBE0": 4.06, "HISS": 4.0, "HSE06, relaxed": 3.09}, "calculated_static_permittivity_in_the_correction": 12.8, "charges": [{"charge": "+2", "starting_structures": "31", "hydrogen_is": "one H on metal and a hydroxyl", "hydrogen": [{"nearest_O_Å": 2.495, "its_metals": "Ga at 1.65 Å (3 O), Ga at 1.69 Å (3 O)", "other_H_Å": 3.295, "Bader_charge_e": -0.45}, {"nearest_O_Å": 0.979, "next_O_Å": 1.85, "between_those_O_Å": 2.82, "nearest_O's_metals": "In at 2.17 Å (5 O), In at 2.19 Å (6 O)", "other_H_Å": 3.295, "Bader_charge_e": 0.58}], "from_the_chosen_site_Å": 1.76, "film's_change": {"furthest_move": "Ga by 0.84 Å", "move_over_0.5_Å": "1 Ga and 1 O", "bonds_broken": "1 In–O and 2 Ga–O", "bonds_made": "1 Ga–O"}, "atoms_within_3.5_Å_xyz": "Ga -1.24 0.64 -0.64; H 0.13 0.55 -1.55; H -0.13 -0.55 1.55; O -1.72 -0.64 0.59; O 0.79 -0.61 1.86; O -0.73 1.91 0.65; O 2.27 -1.24 -0.62; O 2.10 1.65 0.15; Ga 0.91 2.10 1.51; In 1.22 -2.44 0.74; Ga 1.09 1.69 -2.35; O -0.40 -3.03 -0.48; Ga -2.46 0.30 2.03; Ga 3.22 0.19 0.11; O -2.40 1.06 -1.93", "H's_wavenumbers_cm⁻¹": [3457, 1846, 1075, 928, 819, 655], "formation_energy_eV": {"r²SCAN": 3.19, "HSE06": 3.48, "DD-PBE0": 4.39, "HISS": 4.52, "HSE06, relaxed": 3.53}, "of_which_the_images'_correction_in_r²SCAN_eV": 0.42, "to_add_for_a_free_energy_eV": {"for its O, against 0.2 bar of O₂": {"100 °C": -0.39}, "for its H, against 0.05 bar of H₂": {"100 °C": 0.78}, "note": "Those two gases can't be in equilibrium together. In H₂, water sets a far lower potential for O, which wasn't calculated."}}, {"charge": "+1", "starting_structures": "2, of which 1 trapped their charge elsewhere in the film and 1 gave electrons to the conduction band", "no_form": "r²SCAN found none here, and the hybrids weren't tried."}, {"charge": "0", "starting_structures": "36", "hydrogen_is": "two H on metals", "hydrogen": [{"nearest_O_Å": 2.481, "its_metals": "Ga at 1.55 Å (3 O)", "other_H_Å": 2.424, "Bader_charge_e": -0.43}, {"nearest_O_Å": 2.431, "its_metals": "Ga at 1.53 Å (3 O)", "other_H_Å": 2.424, "Bader_charge_e": -0.38}], "from_the_chosen_site_Å": 0.46, "film's_change": {"furthest_move": "Ga by 0.93 Å", "move_over_0.5_Å": "1 Ga and 1 O", "bonds_broken": "1 Ga–O", "bonds_made": "2 Ga–O"}, "atoms_within_3.5_Å_xyz": "H 0.05 -1.19 -0.24; H -0.05 1.19 0.24; Ga -1.32 -0.65 0.25; Ga 1.11 1.38 -0.73; O -2.31 0.65 -0.49; O 2.40 0.16 -1.06; O -1.66 -1.10 2.00; O 0.50 1.38 -2.57; Ga 2.29 -1.81 -0.88; O 2.48 -1.56 0.99; O -0.64 1.40 2.75; O -1.28 -0.71 -2.84; O 2.29 1.28 1.84; O -2.39 -2.21 -0.48; O 1.01 -2.06 -2.36; In -1.74 1.49 -2.45", "H's_wavenumbers_cm⁻¹": [2065, 1940, 914, 699, 640, 551], "formation_energy_eV": {"r²SCAN": 3.3, "HSE06": 3.19, "DD-PBE0": 3.21, "HISS": 3.41, "HSE06, relaxed": 3.18}, "to_add_for_a_free_energy_eV": {"for its O, against 0.2 bar of O₂": {"100 °C": -0.39}, "for its H, against 0.05 bar of H₂": {"100 °C": 0.65}, "note": "Those two gases can't be in equilibrium together. In H₂, water sets a far lower potential for O, which wasn't calculated."}}], "level_(+2/0)_from_the_conduction_edge_eV": {"r²SCAN": 0.06, "HSE06": -0.14, "DD-PBE0": -0.59, "HISS": -0.56, "HSE06, relaxed": -0.17}, "stable_charge_at_the_conduction_edge,_before_any_hop": {"r²SCAN": "+2", "HSE06": "0", "DD-PBE0": "0", "HISS": "0", "HSE06, relaxed": "0"}, "those_methods_agree_on_it": false, "formation_energy_of_this_site's_vacancy_with_no_H,_before_any_settling_elsewhere,_by_charge_eV": {"+2": {"r²SCAN": 4.98, "HSE06": 5.27, "DD-PBE0": 6.22, "HISS": 6.52, "HSE06, relaxed": 5.32}, "0": {"r²SCAN": 3.0, "HSE06": 2.83, "DD-PBE0": 2.9, "HISS": 3.24, "HSE06, relaxed": 2.82}}, "energy_of_filling_it_from_H₂,_for_each_H,_with_electrons_at_the_conduction_edge_eV": {"from charge 0 to 0": {"r²SCAN": 0.15, "HSE06": 0.18, "DD-PBE0": 0.16, "HISS": 0.08, "HSE06, relaxed": 0.18}, "from charge +2 to 0": {"r²SCAN": -0.84, "HSE06": -1.04, "DD-PBE0": -1.51, "HISS": -1.55, "HSE06, relaxed": -1.07}}, "notes": ["At charge 0, the film doesn't go back once the defect is undone, but in r²SCAN stays 0.18 eV over where it began."], "note_on_the_runs": "A run of rough relaxations has up to four, with the time of all and the steps of the longest.", "run_times": ["rough r²SCAN relaxations of a search, in our DFT code, 28 runs (180 to 181 atoms): 92 to 2,896 s each on 4 vCPUs (AMD EPYC, Intel Xeon).", "relaxations with a learned potential, and not DFT, 2 runs (181 atoms): 6 to 7 s each on one shared H100.", "r²SCAN relaxation and single point, in our DFT code, 4 runs (180 to 181 atoms): 217 to 796 s each on 8 vCPUs (AMD EPYC, Intel Xeon).", "single points in HSE06, DD-PBE0, HISS, with the search for lower states, in our DFT code, 2 runs (181 atoms): 44 to 51 s each on one H100.", "HSE06 relaxation and single point, in our DFT code, 3 runs (180 to 181 atoms): 25 to 32 s each on one H100.", "r²SCAN force constants by finite differences, in our DFT code, 3 runs (180 to 181 atoms): 207 to 2,799 s each on 8 vCPUs (AMD EPYC, Intel Xeon).", "the molecule O₂ in each method, in our DFT code (2 atoms): 44 s on one H200.", "the molecule H₂ in each method, in our DFT code (2 atoms): 43 s on one H200.", "single points in HSE06, DD-PBE0, HISS, with the search for lower states, in our DFT code (180 atoms): 1,153 s on 16 vCPUs (Intel Xeon).", "single points in r²SCAN, HSE06, DD-PBE0, HISS, with the search for lower states, in our DFT code (180 atoms): 3,346 s on 32 vCPUs (AMD EPYC).", "single points in HSE06, with the search for lower states, in our DFT code (180 atoms): 42 s on one H100."]}